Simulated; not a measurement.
{"formula": "DyNpPo4", "space_group": "Imm2", "property": "orbital make-up of the electronic states", "method": {"name": "r²SCAN+rVV10, with Löwdin's projections of the states", "program": "our DFT code", "known_error": "In our tests on 61 crystals, our DFT code and VASP agreed within 0.05 eV on a centre and 1 point on a share nine times in ten, but another choice of orbitals often changes a share by 10 to 60% of itself, and typically moves a centre by 0.1 eV, or by 0.3 for an early metal's d and 0.7 for a metal's p."}, "notes": ["Our DFT code projects the states on free atoms' orbitals, made orthogonal by Löwdin's method, and our own script averages over energy, so counts and shares are approximate.", "A shell's centre is the mean energy of the middle 80% of its filled states, over all its element's atoms, and its marks are the means around their 10% and 90% points. Its count includes its share of the bonds, so a formally empty shell has one too.", "Energies are from the Fermi level, and states are counted down to −12 eV, or −17 for Dy 5d, Np 6d and Po 6p. A shell may have gaps between its marks, so its centre is a mean and needn't be a level. Weight in a distant band can pull a mark far out, and the centre too.", "In reality the 5f states of Np are much changed by spin–orbit coupling and by correlation, which are left out, so their figures are only a rough guide.", "Densities of states are of both spins, and are converged to about 5%, except beside narrow peaks and in dips. Those at the Fermi level are averaged over about 0.1 eV, so beside a steep edge they take in its tail.", "The rest of the states lies in shells that aren't named, such as most elements' outer s, or in no orbital, as between the atoms. Most metals' empty p shells aren't projected on, so their neighbours' counts and shares take in part of that weight.", "The d shells of Dy and Np are wide enough to take in part of the neighbours' states, so their weight in the filled states and at the Fermi level can be too high.", "These states are calculated without spin–orbit coupling, which would split Po 6p.", "The remaining notes are on the crystal's structure and ground state.", "Nearly all the compounds of Po from which the hull is built are copies of like elements' compounds, so a missing competing phase is likelier than usual.", "Dy is calculated as trivalent, with its 4f electrons held in the core, so their moment and levels are left out. Its PAW file is pslibrary's, regenerated with an added f projector that was set by agreement with VASP.", "A partly filled 5f shell has several states in r²SCAN, and a calculation can end in one that is up to 0.1 eV per atom above the lowest, with another gap and another ranking of the magnetic orders. In our tests, r²SCAN's volumes for metals with moments on uranium, plutonium or americium ran from 6% too small to 15% too large.", "The ground state's moments on neptunium are the spins alone, without the orbital moments that spin–orbit coupling brings. The real moments on neptunium, and their order, may be quite different, and in many such metals they vanish.", "DFT can miss strong correlation in the 5f bands of neptunium, so the real states at the Fermi level may be quite different.", "The ground state's values with spin–orbit coupling are our DFT code's without it, plus the changes that VASP finds in r²SCAN, since our DFT code can't add it with our PAW files that hold 4f electrons in the core.", "r²SCAN+rVV10 can give a metal moments that are too large, or that the real one lacks, and can choose the wrong order."], "caution": "The crystal's structure or ground state is in some doubt; see the notes after the results.", "values": {"filled_shells": {"Dy 5d": {"electrons_per_atom": 2.0, "centre_eV": -2.22, "lower_mark_eV": -8.7, "upper_mark_eV": -0.6}, "Np 6d": {"electrons_per_atom": 2.2, "centre_eV": -2.74, "lower_mark_eV": -10.6, "upper_mark_eV": -0.6}, "Np 5f": {"electrons_per_atom": 4.1, "centre_eV": -0.73, "lower_mark_eV": -1.4, "upper_mark_eV": -0.3}, "Po 6p": {"electrons_per_atom": 4.3, "centre_eV": -2.23, "lower_mark_eV": -4.2, "upper_mark_eV": -0.6}}, "states_at_the_fermi_level_per_eV_per_atom": 0.4, "mean_states_per_eV_per_atom_in_ranges_from_the_fermi_level": {"−1.5 to 0 eV": 1.24, "−0.3 to 0 eV": 0.6, "0 to 0.3 eV": 0.27, "0 to 1.5 eV": 0.39}, "shares_at_the_fermi_level_percent": {"Po 6p": 59, "Np 5f": 23, "Np 6d": 8, "Dy 5d": 7, "the rest": 3}, "states_at_the_fermi_level_per_eV_per_atom_of_its_element": {"Dy 5d": 0.17, "Np 6d": 0.19, "Np 5f": 0.54, "Po 6p": 0.35}}, "structure": {"cell": {"a": 4.317, "b": 6.332, "c": 14.655}, "sites": [["Dy", "2a", 0, 0, 0], ["Np", "2a", 0, 0, 0.2775], ["Po", "2b", 0, 0.5, 0.3456], ["Po", "2b", 0, 0.5, 0.9373], ["Po", "4d", 0, 0.2521, 0.6384]], "relaxed_in": "r²SCAN+rVV10", "starting_structure": "a guess, made by putting other elements into another crystal's structure, with its cell estimated from like compounds, by learned potentials and a fit to DFT's volumes"}, "ground_state": {"method": "r²SCAN+rVV10", "program": "our DFT code", "energy_above_hull_meV_per_atom": 31, "magnetic_order_without_4f_moments": "ferromagnetic", "kind_of_order_is_decided_in_this_method": false}, "notes_on_the_results": {"notes": ["Within 1.5 eV of the Fermi level the density of states, per eV and atom and averaged over about 0.1 eV, is highest (1.87) at −0.70 eV. It stays above half of that from −2.18 to −0.33 eV, which reaches beyond those 1.5 eV. Within 1.5 eV of the Fermi level it is lowest (0.12) at +0.50 eV.", "The remaining notes are on the crystal's structure and ground state.", "One compound that might be among its lowest competing phases, Np₂Po₃ (structure by analogy, space group I-42d, with 40 atoms in its primitive cell), went uncalculated, so the energy above the hull may be too low.", "The magnetic order is undecided, since an order that lay near or below parallel spins in rougher runs has no final run on this structure.", "A distortion to a lower symmetry shifts atoms by up to 0.02 Å, which is averaged out in the structure that is given.", "Spin–orbit coupling takes the ground state's density of states at the Fermi level from 0.40 to 0.56 per eV per atom. So large a change may come from a sharp peak, and is then unreliable."]}, "run_times": {"this_property": ["Our DFT code, r²SCAN+rVV10 single point with density of states (12 atoms, 180 k-points, 900-point k-mesh for the density of states, spin-polarised): 14 min on 16 vCPUs (Intel Xeon)."]}}